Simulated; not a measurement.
{"formula": "NaV4O8", "space_group": "Cm", "property": "refractive index and optical absorption", "method": {"name": "r²SCAN+U by independent particles, moved to HSE06's gap, without excitons, local fields, phonons or spin–orbit coupling", "program": "dft", "known_error": "We have no test on magnets, and in our tests on 54 other crystals with direct gaps over 1.2 eV, it missed the refractive index measured below the gap by 3% on average."}, "notes": ["HSE06 can hold up moments and open a false gap in a compound that is really a metal, as many with one d electron or a mixed valence are.", "The onsets share the error of HSE06's gap. In our tests on seven magnetic oxides of Ti or V, HSE06's gap was 0.9 to 2.2 eV wider than the measured one.", "Coordinates of k are in the reciprocal axes of the conventional cell.", "The remaining notes are on the crystal's structure and ground state.", "In our tests on oxides, the gap in r²SCAN with a U missed measured ones by 0.5 eV on average, and was about as often too wide as too narrow.", "r²SCAN+U can choose the wrong magnetic order, or give one to a crystal that really has none."], "caution": "Some of these results are doubtful; see the notes after them.", "values": {"refractive_index_at_long_wavelengths": 2.6, "electronic_permittivity": 6.75, "refractive_index_at_589_nm": 2.51, "refractive_index_at_589_nm_by_polarisation": {"at 58° from c": 2.02, "along b": 2.37, "at 15° from a": 3.07}, "birefringence_at_long_wavelengths": 0.298, "birefringence_at_589_nm": 1.052, "abbe_number": null, "onset_of_direct_absorption_at_1_per_μm_eV": 1.52, "onset_above_band_gap_eV": 0.06, "onset_of_direct_absorption_at_10_per_μm_eV": 1.59, "direct_absorption_at_589_nm_per_μm": 15, "efficiency_of_an_ideal_solar_cell_0.5_μm_thick_by_direct_absorption_percent": 30.3}, "structure": {"cell": {"a": 13.757, "b": 3.017, "c": 9.592, "beta": 133.4}, "sites": [["Na", "2a", 0, 0, 0], ["V", "2a", 0.0811, 0, 0.7455], ["V", "2a", 0.2693, 0, 0.4279], ["V", "2a", 0.5841, 0, 0.4281], ["V", "2a", 0.773, 0, 0.1032], ["O", "2a", 0.2161, 0, 0.5591], ["O", "2a", 0.2645, 0, 0.2294], ["O", "2a", 0.2709, 0, 0.9701], ["O", "2a", 0.58, 0, 0.6135], ["O", "2a", 0.5864, 0, 0.8984], ["O", "2a", 0.6276, 0, 0.278], ["O", "2a", 0.8863, 0, 0.5631], ["O", "2a", 0.9597, 0, 0.2854]], "relaxed_in": "r²SCAN+U (U = 1 eV on V)", "starting_structure": "a calculated one from the Alexandria database"}, "ground_state": {"method": "r²SCAN+U", "program": "dft", "energy_above_hull_meV_per_atom": 47, "magnetic_order": "ferromagnetic"}, "notes_on_the_results": {"notes": ["Every transition is moved up by 1.00 eV, which makes the least direct gap 1.51 eV, as in HSE06. The band gap in HSE06 is 1.46 eV, and without phonons nothing is absorbed between the two.", "The transition across r²SCAN+U's least direct gap, at a point near k = (0, 0.36, 0.5), is forbidden or nearly so: its Kane energy 2|p|²/m is under 0.01 eV. No transition at that point up to 3.0 eV higher has a mean Kane energy of 1 eV. But absorption is strong just above that gap, so the transition across the least direct gap doesn't describe the edge.", "The polarisations' onsets lie close together: their spread, from where one reaches 1 per μm to where all do, is 0.05 eV.", "Up to 9 eV, the mean ε₂, smoothed by 0.1 eV, has peaks of 6.4 at 1.8 eV, 4.6 at 2.4 eV, 5.7 at 5.3 eV and 6.7 at 8.1 eV.", "Light of 589 nm lies above the direct gap, so the index there is the real part of a complex one, which we haven't tested and which can change fast with the wavelength. The mean index doesn't rise from 656 nm to 486, where it is 2.66 and 2.08, so it has no Abbe number.", "Sunlight (AM1.5G) offers 30.4 mA/cm² above the band gap of 1.46 eV, of which a film 500 nm thick on a mirror, with no reflection at its front, absorbs 28.3. With only the radiative loss of a perfect absorber with that gap, a film's efficiency would be 30.3%. That is as uncertain as the absorption near the edge.", "The shift exceeds the gap that it corrects, so the strength of the absorption near the edge is uncertain. Where that absorption is strong, the index is uncertain too, even at long wavelengths. In a magnet one shift for all transitions is crude, and those within an ion's own shell, which colour many such crystals, are missing.", "The remaining notes are on the crystal's structure and ground state.", "Learned potentials relaxed some other structures of this formula and put them higher, and DFT didn't calculate them, so one may still be lower."]}, "run_times": {"this_property": ["HSE06 single point with band energies (13 atoms, 60 k-points, bands at 6 k-points, spin-polarised): 47 s on 16 vCPUs (AMD EPYC).", "r²SCAN+U single point with independent-particle optics (13 atoms, 320 k-points, 112 bands, k·p interpolation between the k-points, spin-polarised): 71 s on 16 vCPUs (Intel Xeon).", "r²SCAN+U single point with independent-particle optics (13 atoms, 320 k-points, 1 k-point for the optics, 37 empty bands, spin-polarised): 1.8 min on 16 vCPUs (Intel Xeon).", "Together these used 61 vCPU-minutes."]}}